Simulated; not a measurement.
{"material": "ErS on 3C-SiC(001)", "family": "contacts to silicon carbide", "design": {"semiconductor": "3C-SiC", "face": "(001)", "contact": "ErS"}, "name": "ErS on 3C-SiC(001)", "semiconductor": "3C-SiC", "semiconductor_face": "(001)", "contact": "ErS", "contact_structure": "relaxed from COD 1527342", "contact_space_group": "Fm-3m", "spin": "none, so any magnetic order is left out", "terminating_element": null, "segregated_element": null, "method": "Periodic cells of alternating semiconductor and contact, each with two interfaces and its own orientation of the contact, which takes the strain. The learned potential PET-MAD chose each cell's endings and arrangement. Our DFT code then relaxed all but the semiconductor's middle in r²SCAN (PAW, 480 eV). A barrier joins r²SCAN's Fermi level to the bulk's HSE06 band edges through the electrostatic potential in that middle, with spin–orbit coupling in the valence edge. It and the interface energy are means of the cell's two interfaces. The interface energy is against the bulk semiconductor and the strained contact, whose strain energy is the learned potential's, at the chemical potentials given, which are in the middle of any range that is left free, and against the pure element for any added atoms. That with no reservoir has each cell at the potentials that favour it least, of those that the two crystals allow. A relaxation has settled once its forces are under 0.12 eV/Å and the next step promises under 0.03 eV, or once they are under 0.35 eV/Å and two steps have gained under 0.03 eV.", "check_against_measurements": {"summary": "This method failed its comparison with measurements on such contacts. Against 8 published barriers of cleanly laid or reacted contacts on bare 6H-SiC, it was 0.39 eV off (root mean square), and 0.18 eV too high on average. Seven more, on oxygen-covered 3C-SiC, were 0.71 eV too low. Over all 15, the difference between two contacts was 0.51 eV off, which is worse than the 0.41 eV of predicting none, and had the right sign in only 12 of 23 pairs that differ by 0.2 eV or more. Most compounds, and interface energies, are unchecked. The calculated gaps are 0.11 to 0.14 eV under the measured ones in Hara's thesis (Kyoto University). So these values are this method's, and aren't known to be a real contact's.", "properties": {}}, "known_limit": "Where our DFT code holds a lanthanide's 4f shell in the core, it uses pslibrary's PAW files with an added f projector. That projector was set by agreement with VASP, so a repeat in VASP isn't wholly independent.", "notes": ["with one cell, the barrier is that of the arrangement found, and another search could give a different one", "the 4f electrons of Er are held in the core, as for a trivalent atom", "every interface is clean and at 0 K; the search lets the outer 3 to 4 Å of each crystal mix, which for a reactive metal can take up most or all of the contact, as that may be only 11 Å thick", "the search is short and can miss the lowest arrangement, and the barriers have no image lowering or band bending", "the k-mesh is shifted to leave out the zone's centre, so states at a band's very edge aren't sampled; a negative barrier means that the Fermi level lies in the band, and its size is rough", "VASP supplied the band edges' small steps from the k-mesh to the true extrema, and the spin–orbit shift", "the learned potential was given Y in place of Er"], "electron_barrier_eV": 0.59, "hole_barrier_eV": 1.63, "hse06_band_gap_eV": 2.22, "interface_energy_J_per_m2": 2.01, "interface_energy_with_no_reservoir_J_per_m2": 2.55, "values_are": "means over the cells", "cells_without_a_result": 0, "barrier_standard_error_eV": 0.27, "barrier_standard_error_is": "from the 0.27 eV by which such a contact's cells usually scatter", "chemical_potentials_against_the_elements_eV": {"Si": -0.36, "C": -0.36, "Er": -2.24, "S": -2.24}, "cells": [{"contact_face": "(100)", "contact_strains_percent": [1.2, 1.2], "area_angstrom2": 75.8, "formula": "C72Er25S26Si80", "electron_barrier_eV": 0.59, "hole_barrier_eV": 1.63, "interface_energy_J_per_m2": 2.01, "rough_electron_barriers_at_the_semiconductors_upper_and_lower_faces_from_the_field_in_its_middle_eV": [0.53, 0.66], "k_mesh": [4, 4, 1], "largest_force_eV_per_angstrom": 0.091, "relaxation_settled": true, "thickest_mixed_layer_angstrom": 0.0, "contact_atoms": 51, "contact_atoms_over_3.6_angstrom_from_the_semiconductors": 37, "structure_from_the_learned_potential": {"lattice_angstrom": [[6.157, 6.157, 0.0], [-6.157, 6.157, 0.0], [4.893, -0.526, 37.267]], "species": ["S", "S", "Er", "Er", "Er", "Er", "Er", "S", "S", "S", "S", "S", "S", "S", "S", "Er", "Er", "Er", "Er", "Er", "Si", "Si", "Si", "Si", "Si", "Si", "Si", "Si", "C", "C", "C", "C", "C", "C", "C", "C", "Si", "Si", "Si", "Si", "Si", "Si", "Si", "Si", "C", "C", "C", "C", "C", "C", "C", "C", "Si", "Si", "Si", "Si", "Si", "Si", "Si", "Si", "C", "C", "C", "C", "C", "C", "C", "C", "Si", "Si", "Si", "Si", "Si", "Si", "Si", "Si", "C", "C", "C", "C", "C", "C", "C", "C", "Si", "Si", "Si", "Si", "Si", "Si", "Si", "Si", "C", "C", "C", "C", "C", "C", "C", "C", "Si", "Si", "Si", "Si", "Si", "Si", "Si", "Si", "C", "C", "C", "C", "C", "C", "C", "C", "Si", "Si", "Si", "Si", "Si", "Si", "Si", "Si", "C", "C", "C", "C", "C", "C", "C", "C", "Si", "Si", "Si", "Si", "Si", "Si", "Si", "Si", "C", "C", "C", "C", "C", "C", "C", "C", "Si", "Si", "Si", "Si", "Si", "Si", "Si", "Si", "C", "C", "C", "C", "C", "C", "C", "C", "Si", "Si", "Si", "Si", "Si", "Si", "Si", "Si", "S", "Er", "Er", "Er", "Er", "Er", "S", "S", "S", "S", "S", "S", "S", "S", "S", "S", "Er", "Er", "Er", "Er", "Er", "Er", "Er", "Er", "Er", "Er", "S", "S", "S", "S", "S"], "cartesian_positions_angstrom": [[0.68, 9.45, -16.368], [-0.549, 5.764, -16.373], [1.892, 6.989, -16.416], [-1.775, 8.219, -16.409], [-3.014, 4.532, -16.412], [0.662, 3.297, -16.392], [5.597, 5.741, -16.383], [-4.257, 6.986, -16.285], [3.127, 4.518, -16.285], [-1.796, 2.059, -16.278], [-2.836, 4.602, -13.72], [1.894, 6.944, -13.694], [-1.889, 8.228, -13.692], [5.554, 5.755, -13.644], [0.644, 3.237, -13.639], [-1.862, 2.108, -13.2], [3.071, 4.532, -13.077], [-4.297, 6.822, -13.056], [-0.44, 5.768, -12.613], [0.128, 9.32, -11.985], [1.733, 4.656, -10.386], [4.354, 7.716, -10.363], [4.315, 4.619, -10.362], [-4.279, 4.725, -10.342], [1.818, 7.687, -10.341], [-1.794, 7.61, -10.344], [-4.347, 7.678, -10.332], [-1.802, 4.608, -10.318], [-1.554, 9.222, -9.292], [1.529, 9.266, -9.293], [1.538, 3.097, -9.293], [4.607, 6.161, -9.283], [-1.566, 3.072, -9.237], [1.567, 6.161, -9.245], [-4.583, 6.186, -9.2], [-1.545, 6.138, -9.198], [-0.006, 3.078, -8.209], [-0.008, 9.246, -8.21], [0.0, 0.007, -8.207], [0.012, 6.159, -8.182], [3.069, 3.081, -8.169], [3.069, 9.241, -8.155], [3.089, 6.16, -8.15], [-3.071, 6.16, -8.107], [-0.006, 10.778, -7.106], [-0.004, 1.543, -7.102], [0.003, 7.71, -7.1], [0.006, 4.613, -7.094], [3.084, 4.616, -7.075], [3.073, 7.7, -7.072], [-3.078, 7.715, -7.06], [-3.084, 4.611, -7.052], [-1.536, 1.544, -5.994], [-1.534, 10.776, -5.993], [1.537, 4.615, -5.992], [1.53, 1.544, -5.991], [1.534, 7.7, -5.99], [-1.532, 7.707, -5.99], [-1.532, 4.615, -5.988], [1.528, 10.774, -5.989], [-1.536, 3.078, -4.898], [-1.536, 6.161, -4.903], [-4.623, 6.159, -4.901], [1.536, 3.08, -4.898], [1.536, 6.158, -4.902], [1.534, 9.236, -4.898], [-1.535, 9.241, -4.898], [4.62, 6.159, -4.903], [0.0, 0.0, -3.81], [0.0, 3.079, -3.81], [-3.079, 3.079, -3.81], [-3.079, 6.157, -3.81], [3.079, 3.079, -3.81], [3.079, 6.157, -3.81], [0.0, 6.157, -3.81], [0.0, 9.236, -3.81], [0.0, 1.539, -2.721], [0.0, 4.618, -2.721], [-3.079, 4.618, -2.721], [-3.079, 7.696, -2.721], [3.079, 4.618, -2.721], [3.079, 7.696, -2.721], [0.0, 7.696, -2.721], [0.0, 10.775, -2.721], [1.539, 10.775, -1.633], [1.539, 1.539, -1.633], [4.618, 7.696, -1.633], [-1.539, 4.618, -1.633], [-1.539, 7.696, -1.633], [4.618, 4.618, -1.633], [1.539, 4.618, -1.633], [1.539, 7.696, -1.633], [-4.618, 6.157, -0.544], [1.539, 3.079, -0.544], [-1.539, 3.079, -0.544], [-1.539, 6.157, -0.544], [-1.539, 9.236, -0.544], [4.618, 6.157, -0.544], [1.539, 6.157, -0.544], [1.539, 9.236, -0.544], [-3.079, 3.079, 0.544], [-3.079, 6.157, 0.544], [0.0, 0.0, 0.544], [0.0, 3.079, 0.544], [0.0, 6.157, 0.544], [0.0, 9.236, 0.544], [3.079, 3.079, 0.544], [3.079, 6.157, 0.544], [-3.079, 4.618, 1.633], [-3.079, 7.696, 1.633], [0.0, 1.539, 1.633], [0.0, 4.618, 1.633], [0.0, 7.696, 1.633], [0.0, 10.775, 1.633], [3.079, 4.618, 1.633], [3.079, 7.696, 1.633], [4.618, 7.696, 2.721], [-1.539, 4.618, 2.721], [-4.618, 4.618, 2.721], [1.539, 1.539, 2.721], [1.539, 4.618, 2.721], [1.539, 7.696, 2.721], [-1.539, 7.696, 2.721], [4.618, 4.618, 2.721], [-1.539, 3.079, 3.81], [-1.539, 6.157, 3.81], [-4.618, 6.157, 3.81], [1.539, 3.079, 3.81], [1.539, 6.157, 3.81], [1.539, 9.236, 3.81], [-1.539, 9.236, 3.81], [4.618, 6.157, 3.81], [0.002, -0.001, 4.902], [0.001, 3.09, 4.907], [-3.076, 3.086, 4.894], [-3.076, 6.149, 4.896], [3.077, 3.085, 4.896], [3.077, 6.145, 4.894], [-0.0, 6.142, 4.907], [-0.001, 9.234, 4.902], [3.079, 7.693, 5.951], [-3.079, 7.695, 5.964], [0.005, 1.55, 5.984], [-0.005, 7.682, 5.982], [0.001, 10.773, 6.003], [-3.056, 4.619, 6.005], [3.057, 4.613, 6.008], [-0.0, 4.616, 6.035], [1.558, 7.673, 7.036], [-1.558, 1.555, 7.038], [1.559, 1.566, 7.056], [-1.559, 7.663, 7.055], [-4.597, 4.616, 7.083], [4.6, 4.613, 7.084], [1.534, 4.621, 7.151], [-1.533, 4.608, 7.151], [1.576, 9.211, 8.116], [4.58, 6.174, 8.118], [-4.592, 6.184, 8.131], [-1.565, 9.203, 8.13], [1.546, 6.186, 8.193], [-1.546, 3.044, 8.195], [1.55, 3.065, 8.233], [-1.552, 6.164, 8.232], [-0.014, 0.296, 9.065], [0.014, 8.929, 9.064], [3.069, 8.953, 9.312], [3.085, 6.428, 9.322], [-3.043, 9.036, 9.326], [0.021, 6.424, 9.325], [-3.114, 6.346, 9.329], [-0.023, 2.803, 9.331], [0.004, 10.771, 10.326], [-4.107, 4.096, 11.934], [4.146, 5.154, 11.96], [-3.057, 7.695, 11.952], [0.653, 6.488, 12.148], [-0.611, 2.754, 12.179], [1.792, 3.992, 12.654], [-1.753, 5.248, 12.666], [-5.482, 6.53, 12.67], [-0.632, 8.858, 12.681], [3.096, 7.702, 12.698], [-0.598, 2.773, 15.239], [4.328, 5.227, 15.21], [1.87, 10.163, 15.245], [0.639, 6.464, 15.268], [-3.057, 7.693, 15.28], [-0.596, 8.92, 15.416], [-5.519, 6.469, 15.402], [1.866, 3.998, 15.412], [-1.823, 5.235, 15.43], [3.1, 7.697, 15.429], [4.337, 5.232, 18.071], [-3.05, 7.694, 18.124], [1.872, 10.156, 18.112], [0.634, 6.46, 18.118], [-0.594, 2.77, 18.078], [-1.827, 5.232, 18.15], [3.098, 7.693, 18.139], [1.872, 4.001, 18.126], [-5.515, 6.464, 18.122], [-0.59, 8.926, 18.144]]}, "structure_relaxed_in_r2scan": {"lattice_angstrom": [[6.157, 6.157, 0.0], [-6.157, 6.157, 0.0], [4.83, -0.504, 36.976]], "species": ["S", "S", "Er", "Er", "Er", "Er", "Er", "S", "S", "S", "S", "S", "S", "S", "S", "Er", "Er", "Er", "Er", "Er", "Si", "Si", "Si", "Si", "Si", "Si", "Si", "Si", "C", "C", "C", "C", "C", "C", "C", "C", "Si", "Si", "Si", "Si", "Si", "Si", "Si", "Si", "C", "C", "C", "C", "C", "C", "C", "C", "Si", "Si", "Si", "Si", "Si", "Si", "Si", "Si", "C", "C", "C", "C", "C", "C", "C", "C", "Si", "Si", "Si", "Si", "Si", "Si", "Si", "Si", "C", "C", "C", "C", "C", "C", "C", "C", "Si", "Si", "Si", "Si", "Si", "Si", "Si", "Si", "C", "C", "C", "C", "C", "C", "C", "C", "Si", "Si", "Si", "Si", "Si", "Si", "Si", "Si", "C", "C", "C", "C", "C", "C", "C", "C", "Si", "Si", "Si", "Si", "Si", "Si", "Si", "Si", "C", "C", "C", "C", "C", "C", "C", "C", "Si", "Si", "Si", "Si", "Si", "Si", "Si", "Si", "C", "C", "C", "C", "C", "C", "C", "C", "Si", "Si", "Si", "Si", "Si", "Si", "Si", "Si", "C", "C", "C", "C", "C", "C", "C", "C", "Si", "Si", "Si", "Si", "Si", "Si", "Si", "Si", "S", "Er", "Er", "Er", "Er", "Er", "S", "S", "S", "S", "S", "S", "S", "S", "S", "S", "Er", "Er", "Er", "Er", "Er", "Er", "Er", "Er", "Er", "Er", "S", "S", "S", "S", "S"], "cartesian_positions_angstrom": [[0.734, 9.446, -16.296], [-0.497, 5.755, -16.299], [1.942, 6.977, -16.294], [-1.72, 8.222, -16.289], [-2.958, 4.527, -16.285], [0.72, 3.289, -16.277], [5.648, 5.733, -16.269], [-4.204, 6.982, -16.217], [3.179, 4.514, -16.244], [-1.741, 2.048, -16.208], [-2.756, 4.6, -13.658], [1.964, 6.904, -13.646], [-1.849, 8.254, -13.633], [5.59, 5.766, -13.602], [0.708, 3.206, -13.592], [-1.793, 2.089, -13.138], [3.098, 4.527, -12.989], [-4.242, 6.797, -12.981], [-0.405, 5.752, -12.582], [0.134, 9.309, -11.949], [1.677, 4.669, -10.4], [4.461, 7.703, -10.364], [4.342, 4.603, -10.368], [-4.276, 4.721, -10.332], [1.77, 7.692, -10.333], [-1.708, 7.562, -10.338], [-4.461, 7.682, -10.34], [-1.742, 4.614, -10.305], [-1.553, 9.196, -9.306], [1.534, 9.267, -9.285], [1.537, 3.1, -9.303], [4.605, 6.141, -9.285], [-1.56, 3.059, -9.237], [1.565, 6.169, -9.238], [-4.581, 6.188, -9.194], [-1.548, 6.131, -9.156], [-0.004, 3.078, -8.197], [-0.004, 9.238, -8.201], [0.002, -0.004, -8.196], [0.014, 6.157, -8.164], [3.067, 3.072, -8.177], [3.072, 9.237, -8.152], [3.088, 6.156, -8.146], [-3.073, 6.163, -8.09], [-0.009, 10.771, -7.099], [-0.003, 1.539, -7.094], [0.008, 7.708, -7.09], [0.012, 4.609, -7.083], [3.087, 4.608, -7.08], [3.075, 7.697, -7.066], [-3.08, 7.717, -7.051], [-3.087, 4.606, -7.047], [-1.536, 1.543, -5.991], [-1.534, 10.772, -5.992], [1.542, 4.61, -5.99], [1.53, 1.542, -5.986], [1.537, 7.698, -5.986], [-1.53, 7.708, -5.987], [-1.532, 4.614, -5.987], [1.526, 10.768, -5.985], [-1.535, 3.078, -4.896], [-1.536, 6.16, -4.903], [-4.623, 6.156, -4.9], [1.536, 3.078, -4.895], [1.538, 6.153, -4.901], [1.534, 9.233, -4.894], [-1.535, 9.24, -4.894], [4.619, 6.156, -4.903], [0.0, 0.0, -3.81], [0.0, 3.079, -3.81], [-3.079, 3.079, -3.81], [-3.079, 6.157, -3.81], [3.079, 3.079, -3.81], [3.079, 6.157, -3.81], [0.0, 6.157, -3.81], [0.0, 9.236, -3.81], [0.0, 1.539, -2.721], [0.0, 4.618, -2.721], [-3.079, 4.618, -2.721], [-3.079, 7.696, -2.721], [3.079, 4.618, -2.721], [3.079, 7.696, -2.721], [0.0, 7.696, -2.721], [0.0, 10.775, -2.721], [1.539, 10.775, -1.633], [1.539, 1.539, -1.633], [4.618, 7.696, -1.633], [-1.539, 4.618, -1.633], [-1.539, 7.696, -1.633], [4.618, 4.618, -1.633], [1.539, 4.618, -1.633], [1.539, 7.696, -1.633], [-4.618, 6.157, -0.544], [1.539, 3.079, -0.544], [-1.539, 3.079, -0.544], [-1.539, 6.157, -0.544], [-1.539, 9.236, -0.544], [4.618, 6.157, -0.544], [1.539, 6.157, -0.544], [1.539, 9.236, -0.544], [-3.079, 3.079, 0.544], [-3.079, 6.157, 0.544], [0.0, 0.0, 0.544], [0.0, 3.079, 0.544], [0.0, 6.157, 0.544], [0.0, 9.236, 0.544], [3.079, 3.079, 0.544], [3.079, 6.157, 0.544], [-3.079, 4.618, 1.633], [-3.079, 7.696, 1.633], [0.0, 1.539, 1.633], [0.0, 4.618, 1.633], [0.0, 7.696, 1.633], [0.0, 10.775, 1.633], [3.079, 4.618, 1.633], [3.079, 7.696, 1.633], [4.618, 7.696, 2.721], [-1.539, 4.618, 2.721], [-4.618, 4.618, 2.721], [1.539, 1.539, 2.721], [1.539, 4.618, 2.721], [1.539, 7.696, 2.721], [-1.539, 7.696, 2.721], [4.618, 4.618, 2.721], [-1.539, 3.079, 3.81], [-1.539, 6.157, 3.81], [-4.618, 6.157, 3.81], [1.539, 3.079, 3.81], [1.539, 6.157, 3.81], [1.539, 9.236, 3.81], [-1.539, 9.236, 3.81], [4.618, 6.157, 3.81], [0.0, 0.005, 4.898], [-0.0, 3.087, 4.906], [-3.074, 3.086, 4.892], [-3.075, 6.151, 4.895], [3.075, 3.084, 4.895], [3.074, 6.15, 4.892], [0.0, 6.149, 4.906], [-0.0, 9.23, 4.898], [3.079, 7.697, 5.956], [-3.079, 7.696, 5.966], [0.003, 1.553, 5.994], [-0.004, 7.682, 5.995], [-0.001, 10.774, 5.973], [-3.055, 4.62, 5.999], [3.056, 4.616, 5.997], [0.001, 4.618, 6.016], [1.57, 7.682, 7.053], [-1.57, 1.553, 7.054], [1.568, 1.565, 7.067], [-1.568, 7.671, 7.067], [-4.612, 4.63, 7.045], [4.611, 4.606, 7.046], [1.524, 4.617, 7.131], [-1.522, 4.617, 7.131], [1.566, 9.242, 8.096], [4.59, 6.15, 8.099], [-4.59, 6.172, 8.117], [-1.566, 9.22, 8.118], [1.556, 6.18, 8.203], [-1.557, 3.055, 8.205], [1.548, 3.067, 8.236], [-1.548, 6.167, 8.236], [-0.008, 0.285, 9.052], [0.01, 8.952, 9.053], [3.045, 9.335, 9.296], [3.109, 6.053, 9.298], [-3.035, 9.282, 9.325], [0.019, 6.429, 9.332], [-3.122, 6.111, 9.327], [-0.02, 2.803, 9.336], [0.004, 10.777, 10.34], [-4.123, 4.097, 11.964], [4.155, 5.162, 11.984], [-3.065, 7.705, 11.881], [0.65, 6.484, 12.113], [-0.612, 2.772, 12.138], [1.804, 3.993, 12.574], [-1.772, 5.266, 12.577], [-5.469, 6.553, 12.62], [-0.654, 8.851, 12.627], [3.095, 7.71, 12.627], [-0.598, 2.787, 15.135], [4.322, 5.239, 15.1], [1.866, 10.172, 15.122], [0.632, 6.471, 15.159], [-3.061, 7.704, 15.18], [-0.606, 8.93, 15.28], [-5.522, 6.483, 15.275], [1.861, 4.008, 15.274], [-1.827, 5.244, 15.278], [3.099, 7.708, 15.288], [4.33, 5.252, 17.913], [-3.064, 7.71, 17.958], [1.861, 10.165, 17.936], [0.63, 6.47, 17.947], [-0.6, 2.777, 17.917], [-1.833, 5.244, 17.983], [3.09, 7.706, 17.983], [1.865, 4.013, 17.973], [-5.52, 6.474, 17.972], [-0.601, 8.936, 17.983]]}}], "notes_on_the_results": {"notes": ["the search could add or remove atoms at the chemical potentials given, as if from a reservoir, and the interface energy includes what that gained; had the two crystals been their only source, with pure elements left over, the same cells would give 2.55 J/m², or less if those elements reacted in turn"]}, "run_times": ["structure search with the learned potential PET-MAD (203 atoms): 1,333 s on 16 vCPUs (AMD EPYC).", "r²SCAN relaxation in our DFT code (203 atoms): 372 s on 16 vCPUs (AMD EPYC).", "r²SCAN single point in our DFT code (203 atoms): 795 s on 16 vCPUs (AMD EPYC)."]}